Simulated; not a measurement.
{"material": "amorphous Al₀.₉Y₀.₁O₀.₉₁N₀.₃₉ on 4H-SiC", "family": "amorphous insulators on GaN and silicon carbide", "design": {"channel": "4H-SiC", "host": "Al", "guest": "Y", "share": 0.1, "nitrogen": 0.3}, "what": "one periodic stack of amorphous Al₀.₉Y₀.₁O₀.₉₁N₀.₃₉ and 4H-SiC(0001), with two interfaces", "formula": "Al46Y5C120H24N23O54Si120", "method": "Quenched from the melt with the learned potential PET-MAD, and partly relaxed in r²SCAN with the channel's inner planes held. The barriers use this stack's line-up, HSE06 edges for the channel, and dielectric-dependent PBE0 edges for the vibrating glass. The channel is two mirrored halves, whose backs are capped with hydrogen and face each other across a gap.", "check_against_measurements": {"summary": "Barriers for holes were compared with 18 photoemission values from three groups, mostly of simple oxides on GaN. A change of insulator within one group's values was 0.63 eV off, against 1.03 eV for predicting no change, but among the metal oxides alone it was hardly better than predicting no change. Barriers for electrons failed the same check (1.6 eV off, no better than no change), and oxynitrides, the interface's own dipole and the other properties are unchecked.", "properties": {"barrier for holes": {"bar": "missed, with an error in a change of 0.63 eV, where 0.5 was allowed and predicting no change gives 1.03", "least_change_taken_as_resolved": "0.65 eV"}}, "failed": {"barrier for electrons": "an error in a change of 1.63 eV, against a bar of 0.50 and 1.60 for predicting no change"}}, "known_limit": "Against 12 measured cases on GaN and SiC, ten of this method's conduction edges were within about 0.8 eV, as often high as low. MgO's was about 3 eV too low, and that of an oxide of Al and Ti 1.5 eV too high. So a change in the barrier for electrons between insulators was no better than predicting none.", "caveats": ["By our own rule, a cell is partly crystallised if its cations' strongest Bragg peak is over half a perfect crystal's. Glassy ones have 0.15 to 0.4 of it, and some lie between.", "The hybrid's gaps of these glasses can miss those of real films by about 2 eV either way. Silica's is 9.9 eV against a measured 8.9 (Afanas'ev and Stesmans, 2000), and MgO's barriers on GaN are 2.3 eV for holes and 0.1 for electrons, against a measured 1.2 and 2.8 (Supardan and colleagues, 2019)."], "against_photoemission": "This very pair wasn't compared. In the check's Al₂O₃ on 4H-SiC, the insulator's conduction edge over the channel's valence edge is 0.82 eV below one group's measured value, and the barrier for holes is 0.71 eV above one group's measured value. Nitrogen moves the valence edge, and this design may miss by another amount.", "quench_ps": 13.8, "partly_crystallised": false, "strongest_bragg_peak_of_the_cations": 0.28, "barriers_ev": {"electrons": 0.457, "holes": 1.648}, "r2scan_gap_at_one_k_point_ev": 0.985, "largest_force_left_ev_angstrom": 0.115, "structure_from_learned_potential": {"lattice_angstrom": [[9.228, 5.328, 0.0], [-9.228, 5.328, 0.0], [0.0, 0.0, 45.393]], "sites_fractional": [["Si", 0.0019, 0.5072, 0.6026], ["Si", 0.1657, 0.8321, 0.6069], ["Si", 0.9993, 0.9992, 0.6036], ["Si", 0.1703, 0.3364, 0.6004], ["Si", 0.3376, 0.6709, 0.6064], ["Si", 0.3351, 0.1615, 0.6015], ["Si", 0.4991, 0.498, 0.6038], ["Si", 0.6697, 0.836, 0.6077], ["Si", 0.5003, 1.0, 0.6026], ["Si", 0.667, 0.3325, 0.6031], ["Si", 0.8253, 0.6595, 0.6073], ["Si", 0.8375, 0.1736, 0.605], ["C", 0.1707, 0.6704, 0.5906], ["C", 0.3319, 0.9955, 0.5892], ["C", 0.1673, 0.1654, 0.5892], ["C", 0.3361, 0.5039, 0.5899], ["C", 0.5032, 0.8343, 0.5912], ["C", 0.5003, 0.3318, 0.5895], ["C", 0.6652, 0.6676, 0.5912], ["C", 0.8343, 0.0029, 0.5915], ["C", 0.6685, 0.1674, 0.59], ["C", 0.8316, 0.4994, 0.5898], ["C", 0.9965, 0.8297, 0.5922], ["C", 0.0023, 0.3375, 0.5898], ["Si", 0.168, 0.6681, 0.5489], ["Si", 0.3325, 0.9983, 0.548], ["Si", 0.1664, 0.1658, 0.5477], ["Si", 0.3344, 0.5018, 0.5482], ["Si", 0.5005, 0.8328, 0.5491], ["Si", 0.5004, 0.3334, 0.548], ["Si", 0.6667, 0.6675, 0.5493], ["Si", 0.8327, 0.9998, 0.5491], ["Si", 0.6672, 0.1668, 0.5482], ["Si", 0.8327, 0.5004, 0.5484], ["Si", 0.9989, 0.8319, 0.5495], ["Si", 0.9999, 0.334, 0.5481], ["C", 0.1667, 0.5, 0.5345], ["C", 0.3333, 0.8333, 0.5345], ["C", 0.1667, 1.0, 0.5345], ["C", 0.3333, 0.3333, 0.5345], ["C", 0.5, 0.6667, 0.5345], ["C", 0.5, 0.1667, 0.5345], ["C", 0.6667, 0.5, 0.5345], ["C", 0.8333, 0.8333, 0.5345], ["C", 0.6667, 1.0, 0.5345], ["C", 0.8333, 0.3333, 0.5345], ["C", 0.0, 0.6667, 0.5345], ["C", 0.0, 0.1667, 0.5345], ["Si", 0.1667, 0.5, 0.4928], ["Si", 0.3333, 0.8333, 0.4928], ["Si", 0.1667, 1.0, 0.4928], ["Si", 0.3333, 0.3333, 0.4928], ["Si", 0.5, 0.6667, 0.4928], ["Si", 0.5, 0.1667, 0.4928], ["Si", 0.6667, 0.5, 0.4928], ["Si", 0.8333, 0.8333, 0.4928], ["Si", 0.6667, 1.0, 0.4928], ["Si", 0.8333, 0.3333, 0.4928], ["Si", 0.0, 0.6667, 0.4928], ["Si", 0.0, 0.1667, 0.4928], ["C", 0.1667, 0.6667, 0.4789], ["C", 0.3333, 0.0, 0.4789], ["C", 0.1667, 0.1667, 0.4789], ["C", 0.3333, 0.5, 0.4789], ["C", 0.5, 0.8333, 0.4789], ["C", 0.5, 0.3333, 0.4789], ["C", 0.6667, 0.6667, 0.4789], ["C", 0.8333, 0.0, 0.4789], ["C", 0.6667, 0.1667, 0.4789], ["C", 0.8333, 0.5, 0.4789], ["C", 0.0, 0.8333, 0.4789], ["C", 0.0, 0.3333, 0.4789], ["Si", 0.1667, 0.6667, 0.4373], ["Si", 0.3333, 0.0, 0.4373], ["Si", 0.1667, 0.1667, 0.4373], ["Si", 0.3333, 0.5, 0.4373], ["Si", 0.5, 0.8333, 0.4373], ["Si", 0.5, 0.3333, 0.4373], ["Si", 0.6667, 0.6667, 0.4373], ["Si", 0.8333, 0.0, 0.4373], ["Si", 0.6667, 0.1667, 0.4373], ["Si", 0.8333, 0.5, 0.4373], ["Si", 0.0, 0.8333, 0.4373], ["Si", 0.0, 0.3333, 0.4373], ["C", 1.0, 0.5, 0.4236], ["C", 0.1667, 0.8333, 0.4236], ["C", 0.0, 0.0, 0.4236], ["C", 0.1667, 0.3333, 0.4236], ["C", 0.3333, 0.6667, 0.4236], ["C", 0.3333, 0.1667, 0.4236], ["C", 0.5, 0.5, 0.4236], ["C", 0.6667, 0.8333, 0.4236], ["C", 0.5, 1.0, 0.4236], ["C", 0.6667, 0.3333, 0.4236], ["C", 0.8333, 0.6667, 0.4236], ["C", 0.8333, 0.1667, 0.4236], ["Si", 1.0, 0.5, 0.3818], ["Si", 0.1667, 0.8333, 0.3818], ["Si", 0.0, 0.0, 0.3818], ["Si", 0.1667, 0.3333, 0.3818], ["Si", 0.3333, 0.6667, 0.3818], ["Si", 0.3333, 0.1667, 0.3818], ["Si", 0.5, 0.5, 0.3818], ["Si", 0.6667, 0.8333, 0.3818], ["Si", 0.5, 1.0, 0.3818], ["Si", 0.6667, 0.3333, 0.3818], ["Si", 0.8333, 0.6667, 0.3818], ["Si", 0.8333, 0.1667, 0.3818], ["C", 0.1667, 0.6667, 0.3679], ["C", 0.3333, 0.0, 0.3679], ["C", 0.1667, 0.1667, 0.3679], ["C", 0.3333, 0.5, 0.3679], ["C", 0.5, 0.8333, 0.3679], ["C", 0.5, 0.3333, 0.3679], ["C", 0.6667, 0.6667, 0.3679], ["C", 0.8333, 0.0, 0.3679], ["C", 0.6667, 0.1667, 0.3679], ["C", 0.8333, 0.5, 0.3679], ["C", 0.0, 0.8333, 0.3679], ["C", 0.0, 0.3333, 0.3679], ["H", 0.1667, 0.6667, 0.3444], ["H", 0.3333, 0.0, 0.3444], ["H", 0.1667, 0.1667, 0.3444], ["H", 0.3333, 0.5, 0.3444], ["H", 0.5, 0.8333, 0.3444], ["H", 0.5, 0.3333, 0.3444], ["H", 0.6667, 0.6667, 0.3444], ["H", 0.8333, 0.0, 0.3444], ["H", 0.6667, 0.1667, 0.3444], ["H", 0.8333, 0.5, 0.3444], ["H", 0.0, 0.8333, 0.3444], ["H", 0.0, 0.3333, 0.3444], ["Si", 0.0012, 0.5048, 0.9986], ["Si", 0.1749, 0.8409, 0.9988], ["Si", 0.0011, 0.0051, 0.0077], ["Si", 0.1626, 0.3333, 0.9997], ["Si", 0.3329, 0.6681, 0.002], ["Si", 0.3348, 0.1731, 0.9978], ["Si", 0.4968, 0.5025, 0.9982], ["Si", 0.6673, 0.8398, 0.9974], ["Si", 0.5027, 0.0058, 0.0008], ["Si", 0.6657, 0.339, 0.0005], ["Si", 0.8301, 0.67, 0.9978], ["Si", 0.8321, 0.1772, 0.0001], ["C", 0.1662, 0.6713, 0.0135], ["C", 0.3352, 0.0065, 0.0135], ["C", 0.1681, 0.1699, 0.0144], ["C", 0.3313, 0.5001, 0.0137], ["C", 0.5017, 0.8367, 0.014], ["C", 0.4983, 0.3389, 0.0139], ["C", 0.665, 0.6711, 0.012], ["C", 0.8336, 0.0067, 0.0128], ["C", 0.667, 0.1709, 0.0148], ["C", 0.8366, 0.5077, 0.013], ["C", 0.0018, 0.8362, 0.0121], ["C", 0.9997, 0.339, 0.0141], ["Si", 0.1663, 0.6673, 0.0553], ["Si", 0.3341, 0.0015, 0.0551], ["Si", 0.168, 0.1679, 0.0563], ["Si", 0.3333, 0.4998, 0.0553], ["Si", 0.5006, 0.8336, 0.0554], ["Si", 0.4996, 0.3344, 0.055], ["Si", 0.6655, 0.6665, 0.0544], ["Si", 0.8324, 0.0011, 0.0559], ["Si", 0.6667, 0.1676, 0.0557], ["Si", 0.8339, 0.5014, 0.0548], ["Si", 0.0006, 0.8328, 0.0556], ["Si", 0.9998, 0.335, 0.0554], ["C", 0.1667, 0.5, 0.0692], ["C", 0.3333, 0.8333, 0.0692], ["C", 0.1667, 1.0, 0.0692], ["C", 0.3333, 0.3333, 0.0692], ["C", 0.5, 0.6667, 0.0692], ["C", 0.5, 0.1667, 0.0692], ["C", 0.6667, 0.5, 0.0692], ["C", 0.8333, 0.8333, 0.0692], ["C", 0.6667, 1.0, 0.0692], ["C", 0.8333, 0.3333, 0.0692], ["C", 0.0, 0.6667, 0.0692], ["C", 0.0, 0.1667, 0.0692], ["Si", 0.1667, 0.5, 0.1109], ["Si", 0.3333, 0.8333, 0.1109], ["Si", 0.1667, 1.0, 0.1109], ["Si", 0.3333, 0.3333, 0.1109], ["Si", 0.5, 0.6667, 0.1109], ["Si", 0.5, 0.1667, 0.1109], ["Si", 0.6667, 0.5, 0.1109], ["Si", 0.8333, 0.8333, 0.1109], ["Si", 0.6667, 1.0, 0.1109], ["Si", 0.8333, 0.3333, 0.1109], ["Si", 0.0, 0.6667, 0.1109], ["Si", 0.0, 0.1667, 0.1109], ["C", 0.1667, 0.6667, 0.1248], ["C", 0.3333, 0.0, 0.1248], ["C", 0.1667, 0.1667, 0.1248], ["C", 0.3333, 0.5, 0.1248], ["C", 0.5, 0.8333, 0.1248], ["C", 0.5, 0.3333, 0.1248], ["C", 0.6667, 0.6667, 0.1248], ["C", 0.8333, 0.0, 0.1248], ["C", 0.6667, 0.1667, 0.1248], ["C", 0.8333, 0.5, 0.1248], ["C", 0.0, 0.8333, 0.1248], ["C", 0.0, 0.3333, 0.1248], ["Si", 0.1667, 0.6667, 0.1664], ["Si", 0.3333, 0.0, 0.1664], ["Si", 0.1667, 0.1667, 0.1664], ["Si", 0.3333, 0.5, 0.1664], ["Si", 0.5, 0.8333, 0.1664], ["Si", 0.5, 0.3333, 0.1664], ["Si", 0.6667, 0.6667, 0.1664], ["Si", 0.8333, 0.0, 0.1664], ["Si", 0.6667, 0.1667, 0.1664], ["Si", 0.8333, 0.5, 0.1664], ["Si", 0.0, 0.8333, 0.1664], ["Si", 0.0, 0.3333, 0.1664], ["C", 1.0, 0.5, 0.1802], ["C", 0.1667, 0.8333, 0.1802], ["C", 0.0, 0.0, 0.1802], ["C", 0.1667, 0.3333, 0.1802], ["C", 0.3333, 0.6667, 0.1802], ["C", 0.3333, 0.1667, 0.1802], ["C", 0.5, 0.5, 0.1802], ["C", 0.6667, 0.8333, 0.1802], ["C", 0.5, 1.0, 0.1802], ["C", 0.6667, 0.3333, 0.1802], ["C", 0.8333, 0.6667, 0.1802], ["C", 0.8333, 0.1667, 0.1802], ["Si", 1.0, 0.5, 0.2219], ["Si", 0.1667, 0.8333, 0.2219], ["Si", 0.0, 0.0, 0.2219], ["Si", 0.1667, 0.3333, 0.2219], ["Si", 0.3333, 0.6667, 0.2219], ["Si", 0.3333, 0.1667, 0.2219], ["Si", 0.5, 0.5, 0.2219], ["Si", 0.6667, 0.8333, 0.2219], ["Si", 0.5, 1.0, 0.2219], ["Si", 0.6667, 0.3333, 0.2219], ["Si", 0.8333, 0.6667, 0.2219], ["Si", 0.8333, 0.1667, 0.2219], ["C", 0.1667, 0.6667, 0.2358], ["C", 0.3333, 0.0, 0.2358], ["C", 0.1667, 0.1667, 0.2358], ["C", 0.3333, 0.5, 0.2358], ["C", 0.5, 0.8333, 0.2358], ["C", 0.5, 0.3333, 0.2358], ["C", 0.6667, 0.6667, 0.2358], ["C", 0.8333, 0.0, 0.2358], ["C", 0.6667, 0.1667, 0.2358], ["C", 0.8333, 0.5, 0.2358], ["C", 0.0, 0.8333, 0.2358], ["C", 0.0, 0.3333, 0.2358], ["H", 0.1667, 0.6667, 0.2593], ["H", 0.3333, 0.0, 0.2593], ["H", 0.1667, 0.1667, 0.2593], ["H", 0.3333, 0.5, 0.2593], ["H", 0.5, 0.8333, 0.2593], ["H", 0.5, 0.3333, 0.2593], ["H", 0.6667, 0.6667, 0.2593], ["H", 0.8333, 0.0, 0.2593], ["H", 0.6667, 0.1667, 0.2593], ["H", 0.8333, 0.5, 0.2593], ["H", 0.0, 0.8333, 0.2593], ["H", 0.0, 0.3333, 0.2593], ["Al", 0.3711, 0.5607, 0.9372], ["Al", 0.253, 0.5702, 0.7808], ["O", 0.3147, 0.851, 0.6938], ["O", 0.8995, 0.0114, 0.6954], ["O", 0.3102, 0.3893, 0.9143], ["N", 0.6037, 0.4298, 0.6997], ["O", 0.8511, 0.2354, 0.8533], ["O", 0.2976, 0.1863, 0.7358], ["Y", 0.9628, 0.9171, 0.8173], ["O", 0.1831, 0.4064, 0.8529], ["Al", 0.5025, 0.0752, 0.8966], ["Al", 0.3239, 0.7344, 0.8945], ["O", 0.0465, 0.4826, 0.7736], ["Al", 0.7014, 0.4062, 0.8925], ["N", 0.4746, 0.1371, 0.6879], ["O", 0.2438, 0.2449, 0.686], ["Al", 0.6903, 0.573, 0.729], ["O", 0.2559, 0.3839, 0.7844], ["O", 0.6555, 0.3259, 0.6405], ["O", 0.015, 0.0195, 0.641], ["Y", 0.0495, 0.4459, 0.7242], ["Al", 0.1695, 0.8438, 0.715], ["N", 0.179, 0.5574, 0.9099], ["N", 0.9469, 0.6805, 0.7986], ["O", 0.7994, 0.4956, 0.7436], ["O", 0.0629, 0.2407, 0.7358], ["N", 0.0055, 0.2245, 0.9077], ["Al", 0.3422, 0.9849, 0.6624], ["O", 0.6253, 0.2078, 0.7435], ["O", 0.6831, 0.8639, 0.9624], ["N", 0.1269, 0.4727, 0.6807], ["Al", 0.4118, 0.2553, 0.7026], ["O", 0.7522, 0.3856, 0.7994], ["O", 0.7125, 0.576, 0.9013], ["O", 0.7814, 0.7044, 0.8428], ["N", 0.8049, 0.8564, 0.9045], ["O", 0.8282, 0.1971, 0.9637], ["Al", 0.1677, 0.3938, 0.8932], ["N", 0.4742, 0.7479, 0.9184], ["N", 0.6797, 0.8497, 0.6459], ["Al", 0.6929, 0.2285, 0.9384], ["Al", 0.6403, 0.4766, 0.6586], ["O", 0.4241, 0.5535, 0.688], ["O", 0.1963, 0.8436, 0.9627], ["N", 0.6582, 0.3381, 0.9643], ["O", 0.8384, 0.3481, 0.6944], ["Al", 0.8393, 0.2186, 0.8929], ["O", 0.7258, 0.8728, 0.8082], ["O", 0.1191, 0.9686, 0.7029], ["Al", 0.5015, 0.3197, 0.945], ["O", 0.1845, 0.3281, 0.6371], ["O", 0.4424, 0.2457, 0.7839], ["N", 0.3274, 0.1842, 0.9609], ["Al", 0.5179, 0.7388, 0.6695], ["N", 0.801, 0.6338, 0.6442], ["Y", 0.4055, 0.9223, 0.8248], ["Al", 0.2808, 0.481, 0.6626], ["O", 0.1164, 0.037, 0.9192], ["Al", 0.0875, 0.2263, 0.7737], ["Al", 0.3467, 0.5827, 0.8442], ["Al", 0.0142, 0.5587, 0.923], ["O", 0.5251, 0.5388, 0.7484], ["O", 0.8018, 0.7542, 0.7205], ["Al", 0.7938, 0.0264, 0.6652], ["O", 0.4905, 0.4771, 0.6399], ["O", 0.676, 0.0622, 0.6866], ["N", 0.8385, 0.1933, 0.6431], ["Al", 0.6313, 0.1657, 0.6622], ["Al", 0.6079, 0.6892, 0.8194], ["N", 0.3425, 0.666, 0.6448], ["Al", 0.4455, 0.4218, 0.7808], ["Al", 0.691, 0.2288, 0.8373], ["N", 0.332, 0.9044, 0.91], ["O", 0.834, 0.6871, 0.9625], ["O", 0.003, 0.5196, 0.6387], ["Al", 0.6058, 0.2329, 0.7806], ["N", 0.1435, 0.3142, 0.963], ["N", 0.1728, 0.833, 0.645], ["Al", 0.0051, 0.222, 0.8399], ["Al", 0.2661, 0.0809, 0.7703], ["O", 0.4818, 0.4972, 0.961], ["N", 0.6229, 0.0968, 0.8031], ["Al", 0.7571, 0.8962, 0.7222], ["Al", 0.1834, 0.1719, 0.6511], ["Al", 0.3925, 0.8418, 0.9448], ["O", 0.5295, 0.6423, 0.8574], ["O", 0.009, 0.4942, 0.9617], ["Al", 0.7502, 0.0342, 0.7898], ["O", 0.4156, 0.6235, 0.8077], ["N", 0.6731, 0.0733, 0.9117], ["Al", 0.9797, 0.0361, 0.8939], ["O", 0.3196, 0.1411, 0.6381], ["O", 0.2362, 0.9637, 0.806], ["Al", 0.1193, 0.1311, 0.7149], ["O", 0.7451, 0.9951, 0.7524], ["O", 0.0111, 0.7273, 0.9173], ["N", 0.0115, 0.0669, 0.8544], ["N", 0.5661, 0.8025, 0.7099], ["Al", 0.7657, 0.5451, 0.8226], ["O", 0.044, 0.6766, 0.6993], ["O", 0.3315, 0.732, 0.856], ["O", 0.0965, 0.0672, 0.7783], ["Al", 0.9004, 0.5163, 0.7773], ["Al", 0.6962, 0.7021, 0.8771], ["Al", 0.7032, 0.3438, 0.7162], ["Al", 0.9483, 0.3696, 0.6628], ["Al", 0.9949, 0.3175, 0.9449], ["O", 0.7168, 0.4059, 0.8527], ["Al", 0.1726, 0.9038, 0.9266], ["O", 0.9452, 0.1765, 0.8011], ["O", 0.4978, 0.0156, 0.639], ["Y", 0.5216, 0.9851, 0.7205], ["Al", 0.4445, 0.6204, 0.7242], ["Al", 0.1406, 0.7914, 0.7873], ["Y", 0.9357, 0.8115, 0.6742], ["Al", 0.2071, 0.2204, 0.9378], ["O", 0.5061, 0.999, 0.9649], ["O", 0.289, 0.5919, 0.7426], ["N", 0.8501, 0.3822, 0.9117], ["O", 0.2144, 0.8946, 0.7527], ["Al", 0.163, 0.6679, 0.6659], ["O", 0.2612, 0.7312, 0.7949], ["O", 0.6013, 0.5291, 0.8048], ["N", 0.5461, 0.2542, 0.911], ["Al", 0.6657, 0.8961, 0.924], ["O", 0.334, 0.6696, 0.9657], ["O", 0.5318, 0.0962, 0.8579], ["Al", 0.8401, 0.72, 0.9253]]}, "structure_after_r2scan": {"lattice_angstrom": [[9.228, 5.328, 0.0], [-9.228, 5.328, 0.0], [0.0, 0.0, 45.393]], "sites_fractional": [["Si", 0.001, 0.5037, 0.6024], ["Si", 0.1654, 0.8296, 0.6065], ["Si", 0.9986, 0.997, 0.6034], ["Si", 0.1698, 0.3331, 0.6006], ["Si", 0.3362, 0.6672, 0.6061], ["Si", 0.3345, 0.1594, 0.6014], ["Si", 0.4991, 0.4951, 0.6035], ["Si", 0.6677, 0.8324, 0.6072], ["Si", 0.4992, 0.9975, 0.6022], ["Si", 0.6663, 0.3295, 0.6028], ["Si", 0.8244, 0.6566, 0.607], ["Si", 0.8357, 0.1699, 0.6047], ["C", 0.1695, 0.6674, 0.5904], ["C", 0.3315, 0.9939, 0.589], ["C", 0.1668, 0.1633, 0.5891], ["C", 0.3354, 0.5006, 0.5898], ["C", 0.5016, 0.8318, 0.5909], ["C", 0.4999, 0.3293, 0.5894], ["C", 0.6645, 0.6651, 0.5909], ["C", 0.8336, 0.0002, 0.5913], ["C", 0.6675, 0.1648, 0.5897], ["C", 0.8314, 0.4968, 0.5897], ["C", 0.9964, 0.8281, 0.5921], ["C", 0.002, 0.3346, 0.5899], ["Si", 0.1678, 0.6675, 0.5488], ["Si", 0.3323, 0.998, 0.548], ["Si", 0.1664, 0.1655, 0.5477], ["Si", 0.3343, 0.5013, 0.5482], ["Si", 0.5001, 0.8323, 0.549], ["Si", 0.5003, 0.3328, 0.5479], ["Si", 0.6665, 0.667, 0.5492], ["Si", 0.8327, 0.9994, 0.549], ["Si", 0.6671, 0.1664, 0.5482], ["Si", 0.8327, 0.4998, 0.5484], ["Si", 0.9987, 0.8315, 0.5494], ["Si", 1.0, 0.3335, 0.5481], ["C", 0.1667, 0.5, 0.5345], ["C", 0.3333, 0.8333, 0.5345], ["C", 0.1667, 1.0, 0.5345], ["C", 0.3333, 0.3333, 0.5345], ["C", 0.5, 0.6667, 0.5345], ["C", 0.5, 0.1667, 0.5345], ["C", 0.6667, 0.5, 0.5345], ["C", 0.8333, 0.8333, 0.5345], ["C", 0.6667, 1.0, 0.5345], ["C", 0.8333, 0.3333, 0.5345], ["C", 0.0, 0.6667, 0.5345], ["C", 0.0, 0.1667, 0.5345], ["Si", 0.1667, 0.5, 0.4928], ["Si", 0.3333, 0.8333, 0.4928], ["Si", 0.1667, 1.0, 0.4928], ["Si", 0.3333, 0.3333, 0.4928], ["Si", 0.5, 0.6667, 0.4928], ["Si", 0.5, 0.1667, 0.4928], ["Si", 0.6667, 0.5, 0.4928], ["Si", 0.8333, 0.8333, 0.4928], ["Si", 0.6667, 1.0, 0.4928], ["Si", 0.8333, 0.3333, 0.4928], ["Si", 0.0, 0.6667, 0.4928], ["Si", 0.0, 0.1667, 0.4928], ["C", 0.1667, 0.6667, 0.4789], ["C", 0.3333, 0.0, 0.4789], ["C", 0.1667, 0.1667, 0.4789], ["C", 0.3333, 0.5, 0.4789], ["C", 0.5, 0.8333, 0.4789], ["C", 0.5, 0.3333, 0.4789], ["C", 0.6667, 0.6667, 0.4789], ["C", 0.8333, 0.0, 0.4789], ["C", 0.6667, 0.1667, 0.4789], ["C", 0.8333, 0.5, 0.4789], ["C", 0.0, 0.8333, 0.4789], ["C", 0.0, 0.3333, 0.4789], ["Si", 0.1667, 0.6667, 0.4373], ["Si", 0.3333, 0.0, 0.4373], ["Si", 0.1667, 0.1667, 0.4373], ["Si", 0.3333, 0.5, 0.4373], ["Si", 0.5, 0.8333, 0.4373], ["Si", 0.5, 0.3333, 0.4373], ["Si", 0.6667, 0.6667, 0.4373], ["Si", 0.8333, 0.0, 0.4373], ["Si", 0.6667, 0.1667, 0.4373], ["Si", 0.8333, 0.5, 0.4373], ["Si", 0.0, 0.8333, 0.4373], ["Si", 0.0, 0.3333, 0.4373], ["C", 1.0, 0.5, 0.4236], ["C", 0.1667, 0.8333, 0.4236], ["C", 0.0, 0.0, 0.4236], ["C", 0.1667, 0.3333, 0.4236], ["C", 0.3333, 0.6667, 0.4236], ["C", 0.3333, 0.1667, 0.4236], ["C", 0.5, 0.5, 0.4236], ["C", 0.6667, 0.8333, 0.4236], ["C", 0.5, 1.0, 0.4236], ["C", 0.6667, 0.3333, 0.4236], ["C", 0.8333, 0.6667, 0.4236], ["C", 0.8333, 0.1667, 0.4236], ["Si", 1.0, 0.5, 0.3818], ["Si", 0.1667, 0.8333, 0.3818], ["Si", 0.0, 0.0, 0.3818], ["Si", 0.1667, 0.3333, 0.3818], ["Si", 0.3333, 0.6667, 0.3818], ["Si", 0.3333, 0.1667, 0.3818], ["Si", 0.5, 0.5, 0.3818], ["Si", 0.6667, 0.8333, 0.3818], ["Si", 0.5, 1.0, 0.3818], ["Si", 0.6667, 0.3333, 0.3818], ["Si", 0.8333, 0.6667, 0.3818], ["Si", 0.8333, 0.1667, 0.3818], ["C", 0.1667, 0.6667, 0.3679], ["C", 0.3333, 0.0, 0.3679], ["C", 0.1667, 0.1667, 0.3679], ["C", 0.3333, 0.5, 0.3679], ["C", 0.5, 0.8333, 0.3679], ["C", 0.5, 0.3333, 0.3679], ["C", 0.6667, 0.6667, 0.3679], ["C", 0.8333, 0.0, 0.3679], ["C", 0.6667, 0.1667, 0.3679], ["C", 0.8333, 0.5, 0.3679], ["C", 0.0, 0.8333, 0.3679], ["C", 0.0, 0.3333, 0.3679], ["H", 0.1667, 0.6667, 0.3444], ["H", 0.3333, 0.0, 0.3444], ["H", 0.1667, 0.1667, 0.3444], ["H", 0.3333, 0.5, 0.3444], ["H", 0.5, 0.8333, 0.3444], ["H", 0.5, 0.3333, 0.3444], ["H", 0.6667, 0.6667, 0.3444], ["H", 0.8333, 0.0, 0.3444], ["H", 0.6667, 0.1667, 0.3444], ["H", 0.8333, 0.5, 0.3444], ["H", 0.0, 0.8333, 0.3444], ["H", 0.0, 0.3333, 0.3444], ["Si", 0.9999, 0.501, 0.9986], ["Si", 0.1728, 0.8373, 0.9989], ["Si", 0.0005, 0.0026, 0.0073], ["Si", 0.161, 0.3298, 0.9995], ["Si", 0.3318, 0.665, 0.0018], ["Si", 0.3337, 0.1694, 0.998], ["Si", 0.4961, 0.4997, 0.9981], ["Si", 0.667, 0.8363, 0.9976], ["Si", 0.5011, 0.0018, 0.0006], ["Si", 0.6646, 0.3351, 0.0001], ["Si", 0.8296, 0.6672, 0.9979], ["Si", 0.8307, 0.1729, 0.0004], ["C", 0.1651, 0.6679, 0.0134], ["C", 0.3344, 0.0032, 0.0135], ["C", 0.1675, 0.1676, 0.0145], ["C", 0.3303, 0.4976, 0.0135], ["C", 0.5006, 0.8337, 0.0139], ["C", 0.498, 0.3363, 0.0138], ["C", 0.6645, 0.6682, 0.012], ["C", 0.8326, 0.0036, 0.0129], ["C", 0.6655, 0.1675, 0.0146], ["C", 0.8352, 0.5041, 0.0128], ["C", 0.0006, 0.8337, 0.0123], ["C", 0.9985, 0.3357, 0.014], ["Si", 0.1661, 0.6667, 0.0552], ["Si", 0.334, 0.0009, 0.055], ["Si", 0.1677, 0.1673, 0.0562], ["Si", 0.333, 0.4992, 0.0552], ["Si", 0.5003, 0.833, 0.0553], ["Si", 0.4996, 0.3339, 0.0549], ["Si", 0.6652, 0.6658, 0.0544], ["Si", 0.8325, 0.0007, 0.0559], ["Si", 0.6664, 0.167, 0.0556], ["Si", 0.8336, 0.5007, 0.0547], ["Si", 0.0005, 0.8327, 0.0556], ["Si", 0.9996, 0.3344, 0.0553], ["C", 0.1667, 0.5, 0.0692], ["C", 0.3333, 0.8333, 0.0692], ["C", 0.1667, 1.0, 0.0692], ["C", 0.3333, 0.3333, 0.0692], ["C", 0.5, 0.6667, 0.0692], ["C", 0.5, 0.1667, 0.0692], ["C", 0.6667, 0.5, 0.0692], ["C", 0.8333, 0.8333, 0.0692], ["C", 0.6667, 1.0, 0.0692], ["C", 0.8333, 0.3333, 0.0692], ["C", 0.0, 0.6667, 0.0692], ["C", 0.0, 0.1667, 0.0692], ["Si", 0.1667, 0.5, 0.1109], ["Si", 0.3333, 0.8333, 0.1109], ["Si", 0.1667, 1.0, 0.1109], ["Si", 0.3333, 0.3333, 0.1109], ["Si", 0.5, 0.6667, 0.1109], ["Si", 0.5, 0.1667, 0.1109], ["Si", 0.6667, 0.5, 0.1109], ["Si", 0.8333, 0.8333, 0.1109], ["Si", 0.6667, 1.0, 0.1109], ["Si", 0.8333, 0.3333, 0.1109], ["Si", 0.0, 0.6667, 0.1109], ["Si", 0.0, 0.1667, 0.1109], ["C", 0.1667, 0.6667, 0.1248], ["C", 0.3333, 0.0, 0.1248], ["C", 0.1667, 0.1667, 0.1248], ["C", 0.3333, 0.5, 0.1248], ["C", 0.5, 0.8333, 0.1248], ["C", 0.5, 0.3333, 0.1248], ["C", 0.6667, 0.6667, 0.1248], ["C", 0.8333, 0.0, 0.1248], ["C", 0.6667, 0.1667, 0.1248], ["C", 0.8333, 0.5, 0.1248], ["C", 0.0, 0.8333, 0.1248], ["C", 0.0, 0.3333, 0.1248], ["Si", 0.1667, 0.6667, 0.1664], ["Si", 0.3333, 0.0, 0.1664], ["Si", 0.1667, 0.1667, 0.1664], ["Si", 0.3333, 0.5, 0.1664], ["Si", 0.5, 0.8333, 0.1664], ["Si", 0.5, 0.3333, 0.1664], ["Si", 0.6667, 0.6667, 0.1664], ["Si", 0.8333, 0.0, 0.1664], ["Si", 0.6667, 0.1667, 0.1664], ["Si", 0.8333, 0.5, 0.1664], ["Si", 0.0, 0.8333, 0.1664], ["Si", 0.0, 0.3333, 0.1664], ["C", 1.0, 0.5, 0.1802], ["C", 0.1667, 0.8333, 0.1802], ["C", 0.0, 0.0, 0.1802], ["C", 0.1667, 0.3333, 0.1802], ["C", 0.3333, 0.6667, 0.1802], ["C", 0.3333, 0.1667, 0.1802], ["C", 0.5, 0.5, 0.1802], ["C", 0.6667, 0.8333, 0.1802], ["C", 0.5, 1.0, 0.1802], ["C", 0.6667, 0.3333, 0.1802], ["C", 0.8333, 0.6667, 0.1802], ["C", 0.8333, 0.1667, 0.1802], ["Si", 1.0, 0.5, 0.2219], ["Si", 0.1667, 0.8333, 0.2219], ["Si", 0.0, 0.0, 0.2219], ["Si", 0.1667, 0.3333, 0.2219], ["Si", 0.3333, 0.6667, 0.2219], ["Si", 0.3333, 0.1667, 0.2219], ["Si", 0.5, 0.5, 0.2219], ["Si", 0.6667, 0.8333, 0.2219], ["Si", 0.5, 1.0, 0.2219], ["Si", 0.6667, 0.3333, 0.2219], ["Si", 0.8333, 0.6667, 0.2219], ["Si", 0.8333, 0.1667, 0.2219], ["C", 0.1667, 0.6667, 0.2358], ["C", 0.3333, 0.0, 0.2358], ["C", 0.1667, 0.1667, 0.2358], ["C", 0.3333, 0.5, 0.2358], ["C", 0.5, 0.8333, 0.2358], ["C", 0.5, 0.3333, 0.2358], ["C", 0.6667, 0.6667, 0.2358], ["C", 0.8333, 0.0, 0.2358], ["C", 0.6667, 0.1667, 0.2358], ["C", 0.8333, 0.5, 0.2358], ["C", 0.0, 0.8333, 0.2358], ["C", 0.0, 0.3333, 0.2358], ["H", 0.1667, 0.6667, 0.2593], ["H", 0.3333, 0.0, 0.2593], ["H", 0.1667, 0.1667, 0.2593], ["H", 0.3333, 0.5, 0.2593], ["H", 0.5, 0.8333, 0.2593], ["H", 0.5, 0.3333, 0.2593], ["H", 0.6667, 0.6667, 0.2593], ["H", 0.8333, 0.0, 0.2593], ["H", 0.6667, 0.1667, 0.2593], ["H", 0.8333, 0.5, 0.2593], ["H", 0.0, 0.8333, 0.2593], ["H", 0.0, 0.3333, 0.2593], ["Al", 0.3678, 0.549, 0.9374], ["Al", 0.252, 0.5539, 0.7805], ["O", 0.313, 0.8427, 0.6933], ["O", 0.8923, 0.9967, 0.6945], ["O", 0.3081, 0.377, 0.9143], ["N", 0.6056, 0.4222, 0.6995], ["O", 0.8496, 0.2187, 0.8536], ["O", 0.3019, 0.1745, 0.7361], ["Y", 0.9608, 0.9, 0.8172], ["O", 0.1822, 0.3901, 0.853], ["Al", 0.501, 0.0612, 0.8963], ["Al", 0.3213, 0.7202, 0.8945], ["O", 0.0457, 0.4677, 0.7734], ["Al", 0.7016, 0.3918, 0.8926], ["N", 0.4749, 0.1302, 0.6873], ["O", 0.2438, 0.2342, 0.6867], ["Al", 0.691, 0.5628, 0.7294], ["O", 0.2558, 0.3686, 0.7842], ["O", 0.6558, 0.3213, 0.6402], ["O", 0.0143, 0.016, 0.6407], ["Y", 0.0491, 0.4241, 0.7244], ["Al", 0.1674, 0.8324, 0.7149], ["N", 0.176, 0.5431, 0.9098], ["N", 0.9482, 0.6659, 0.799], ["O", 0.7987, 0.4839, 0.7438], ["O", 0.0629, 0.2231, 0.7364], ["N", 0.0035, 0.2099, 0.9077], ["Al", 0.3422, 0.9791, 0.6621], ["O", 0.6259, 0.1966, 0.7433], ["O", 0.6825, 0.8578, 0.9624], ["N", 0.124, 0.4659, 0.6808], ["Al", 0.4145, 0.2483, 0.7027], ["O", 0.7529, 0.371, 0.7995], ["O", 0.7136, 0.5621, 0.9013], ["O", 0.7801, 0.6884, 0.8429], ["N", 0.8024, 0.8422, 0.9043], ["O", 0.8262, 0.1892, 0.9638], ["Al", 0.1654, 0.3794, 0.8932], ["N", 0.473, 0.7354, 0.9181], ["N", 0.6754, 0.8438, 0.6452], ["Al", 0.6883, 0.2127, 0.939], ["Al", 0.6406, 0.4715, 0.6584], ["O", 0.4208, 0.5441, 0.6875], ["O", 0.1909, 0.8386, 0.963], ["N", 0.655, 0.3275, 0.9638], ["O", 0.8364, 0.337, 0.6942], ["Al", 0.8368, 0.2031, 0.8932], ["O", 0.7231, 0.8564, 0.8082], ["O", 0.1178, 0.9583, 0.7035], ["Al", 0.4989, 0.3072, 0.9445], ["O", 0.1849, 0.3238, 0.6374], ["O", 0.4432, 0.2318, 0.7841], ["N", 0.3255, 0.178, 0.9609], ["Al", 0.5158, 0.7312, 0.6692], ["N", 0.8006, 0.6294, 0.6438], ["Y", 0.4072, 0.9062, 0.8247], ["Al", 0.2781, 0.4776, 0.6624], ["O", 0.1148, 0.0252, 0.9195], ["Al", 0.0877, 0.2103, 0.7744], ["Al", 0.3456, 0.5659, 0.8442], ["Al", 0.0128, 0.5471, 0.923], ["O", 0.5238, 0.525, 0.7484], ["O", 0.801, 0.7436, 0.7209], ["Al", 0.7905, 0.0176, 0.6648], ["O", 0.4922, 0.4731, 0.6395], ["O", 0.6723, 0.0522, 0.6861], ["N", 0.8347, 0.1871, 0.6429], ["Al", 0.6329, 0.16, 0.6618], ["Al", 0.6068, 0.6729, 0.8194], ["N", 0.3399, 0.6599, 0.6445], ["Al", 0.4457, 0.4078, 0.7808], ["Al", 0.6909, 0.2134, 0.837], ["N", 0.3299, 0.8909, 0.9099], ["O", 0.8344, 0.6817, 0.9626], ["O", 0.003, 0.5139, 0.6385], ["Al", 0.6062, 0.2186, 0.7805], ["N", 0.1411, 0.3076, 0.9627], ["N", 0.1734, 0.829, 0.6445], ["Al", 0.0029, 0.2041, 0.8401], ["Al", 0.2683, 0.0668, 0.7708], ["O", 0.4801, 0.4923, 0.961], ["N", 0.6237, 0.0827, 0.803], ["Al", 0.7557, 0.8847, 0.722], ["Al", 0.1821, 0.167, 0.6515], ["Al", 0.3973, 0.8341, 0.9443], ["O", 0.5279, 0.625, 0.8574], ["O", 0.0067, 0.4869, 0.9617], ["Al", 0.7493, 0.0186, 0.7898], ["O", 0.4149, 0.6071, 0.8077], ["N", 0.6704, 0.0589, 0.9116], ["Al", 0.9782, 0.0218, 0.894], ["O", 0.3177, 0.1373, 0.6378], ["O", 0.2395, 0.9489, 0.806], ["Al", 0.1274, 0.1212, 0.7161], ["O", 0.7466, 0.9824, 0.7525], ["O", 0.0101, 0.715, 0.917], ["N", 0.0082, 0.0485, 0.8545], ["N", 0.5648, 0.7915, 0.7095], ["Al", 0.766, 0.5298, 0.8227], ["O", 0.0412, 0.6713, 0.6974], ["O", 0.33, 0.7153, 0.8561], ["O", 0.0983, 0.0524, 0.7787], ["Al", 0.9003, 0.5023, 0.7773], ["Al", 0.6943, 0.6863, 0.8771], ["Al", 0.7026, 0.3333, 0.7162], ["Al", 0.9464, 0.3638, 0.6626], ["Al", 0.991, 0.3083, 0.9445], ["O", 0.718, 0.3905, 0.8528], ["Al", 0.1711, 0.892, 0.9267], ["O", 0.9446, 0.1607, 0.8014], ["O", 0.4971, 0.0122, 0.6385], ["Y", 0.5198, 0.9743, 0.7199], ["Al", 0.4444, 0.6087, 0.7239], ["Al", 0.1416, 0.7766, 0.7873], ["Y", 0.9356, 0.8048, 0.6739], ["Al", 0.2031, 0.2105, 0.9382], ["O", 0.5049, 0.9936, 0.9645], ["O", 0.2869, 0.5739, 0.7423], ["N", 0.8502, 0.3675, 0.912], ["O", 0.2135, 0.8801, 0.7526], ["Al", 0.1597, 0.6623, 0.6656], ["O", 0.2627, 0.7163, 0.7944], ["O", 0.6019, 0.5141, 0.8047], ["N", 0.5442, 0.24, 0.9106], ["Al", 0.6648, 0.8823, 0.9238], ["O", 0.3328, 0.6642, 0.9654], ["O", 0.5319, 0.0809, 0.8577], ["Al", 0.8393, 0.7076, 0.9252]]}, "definitions": "The barrier for holes is the channel's valence edge less the insulator's, and that for electrons is the insulator's conduction edge less the channel's. By our own rule, the glass's valence edge passes over one filled level for every 20 anions, which in oxides usually puts it 0.2 to 0.7 eV under the highest, and with nitrogen can put it further. Its conduction edge passes over up to as many empty levels that are spread over fewer than ten atoms.", "run_times": ["r²SCAN and HSE06 on the channel's crystal (8 atoms): 8 s on 16 vCPUs (Intel Xeon).", "melt, quench and vibrations of the glass with PET-MAD, 6 runs (129 atoms): 2,874 to 3,002 s each on 4 vCPUs (AMD EPYC).", "r²SCAN relaxation of the glass in the DFT code, 6 runs (129 atoms): 122 to 283 s each on 16 vCPUs (AMD EPYC).", "levels of the glass in the DFT code, once with HSE06 and twice with dielectric-dependent PBE0, 6 runs (129 atoms): 175 to 355 s each on 16 vCPUs (AMD EPYC).", "melt and quench of the insulator on the channel with PET-MAD, 10 runs (296 atoms): 1,371 to 2,612 s each on 16 vCPUs (AMD EPYC).", "r²SCAN relaxation of the stack in the DFT code, 10 runs (392 atoms): 145 to 282 s each on 16 vCPUs (AMD EPYC)."]}